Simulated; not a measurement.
{"formula": "C22H18CuLu2N2O18", "space_group": "P-1", "property": "surface energy and band edges", "of": {"face": "(0 1 -1)", "termination": "H (out of CH), with 3 H (out of CH4) at 0.17 Å, C at 0.69 Å, CH (out of CH4) at 1.02 Å, C (out of CH) at 1.15 Å and H at 1.47 Å beneath it as cut"}, "method": {"name": "r²SCAN+rVV10 on a slab, with HSE06 for the band edges that are marked so", "program": "dft", "known_error": "Magnets with a gap are untested, and on ten faces of other crystals ionisation energies were on average 0.8 eV too low in r²SCAN and 0.4 eV off in HSE06, and up to 1.7 and 1.1 too low."}, "notes": ["The slab was started in the crystal's magnetic order, and no other was tried at the face.", "Layers, chains or molecules can stay where the learned potential left them, with forces under the limit, so the outer atoms' moves are unsure.", "The moments are sizes, for each element's outermost atoms, however deep those lie. Each is within a sphere whose radius is about 0.4 of its atom's shortest bond, so a change in that bond at the face changes the value by that alone.", "The cut isn't flat, but goes round some atoms.", "The cut breaks no bond between nearest neighbours.", "The slab's atoms weren't shaken in DFT, so any distortion that orders the orbitals at the face may have been missed. In our tests with a U on six faces whose ions have a choice of orbitals, shaking lowered two surface energies, by 12 and 23%.", "The slab is bare and stoichiometric. A learned potential (PET-OMat) chose its cut and starting positions, from which r²SCAN+rVV10 relaxed it, with its middle held. A reconstruction may have been missed.", "The remaining notes are on the crystal's structure and ground state.", "r²SCAN binds monovalent Cu in oxides too weakly against divalent Cu and the metal, by about 0.1 eV for each Cu atom in our test against measurement. So it makes Cu₂O unstable against CuO and Cu, though the real one is stable.", "Without a U, the gap in r²SCAN+rVV10 of a compound with moments on an open d shell can be several times too narrow.", "r²SCAN+rVV10 can choose the wrong magnetic order, or give one to a crystal that really has none."], "caution": "The crystal's structure or ground state is in some doubt; see the notes after the results.", "structure": {"cell": {"a": 6.441, "b": 7.844, "c": 12.94, "alpha": 102.75, "beta": 91.58, "gamma": 101.37}, "sites": [["N", "2i", 0.2158, 0.8909, 0.0504], ["H", "2i", 0.0033, 0.9457, 0.3653], ["H", "2i", 0.0799, 0.6302, 0.9804], ["H", "2i", 0.1083, 0.2247, 0.2963], ["H", "2i", 0.1444, 0.8242, 0.2715], ["H", "2i", 0.1585, 0.2982, 0.4211], ["H", "2i", 0.2175, 0.8918, 0.5152], ["H", "2i", 0.3802, 0.9946, 0.4275], ["H", "2i", 0.3271, 0.2722, 0.8338], ["H", "2i", 0.3647, 0.5113, 0.0613], ["Lu", "2i", 0.4283, 0.5751, 0.6475], ["Cu", "1a", 0, 0, 0], ["C", "2i", 0.0869, 0.8349, 0.3505], ["C", "2i", 0.0734, 0.3322, 0.6487], ["C", "2i", 0.2124, 0.7166, 0.0319], ["C", "2i", 0.2707, 0.873, 0.4351], ["C", "2i", 0.2702, 0.9173, 0.7745], ["C", "2i", 0.3518, 0.1997, 0.1193], ["C", "2i", 0.3733, 0.6535, 0.0746], ["C", "2i", 0.3743, 0.0107, 0.1123], ["C", "2i", 0.3884, 0.7226, 0.4151], ["C", "2i", 0.4559, 0.0422, 0.8437], ["C", "2i", 0.4574, 0.2252, 0.8653], ["O", "2i", 0.0893, 0.9222, 0.8045], ["O", "2i", 0.1367, 0.3626, 0.5603], ["O", "2i", 0.153, 0.4391, 0.7342], ["O", "2i", 0.2038, 0.2206, 0.0598], ["O", "2i", 0.2215, 0.2863, 0.3525], ["O", "2i", 0.3087, 0.8243, 0.6864], ["O", "2i", 0.4491, 0.671, 0.3244], ["O", "2i", 0.4235, 0.6424, 0.4875], ["O", "2i", 0.4779, 0.3269, 0.1787]], "relaxed_in": "r²SCAN+rVV10", "starting_structure": "a measured one from the Crystallography Open Database", "slab": {"atoms": 189, "thickness_A": 21.6, "surface_cell": {"a": 6.44, "b": 13.57, "gamma": 81.9}}}, "values": {"surface_energy_J_per_m2": 0.15, "cleavage_energy_meV_per_A2": 18.7, "ionisation_energy_eV": 5.19, "electron_affinity_eV": 3.27, "ionisation_energy_hse06_eV": 6.43, "electron_affinity_hse06_eV": 2.31, "gap_at_face_eV": 1.92, "tensile_surface_stress_averaged_over_directions_N_per_m": 0.1, "outer_atoms_move_out_from_slab_middle_A": {"H": -0.05}, "moment_within_spheres_of_topmost_atoms_μB": {"Cu": 0.67}, "their_moment_within_spheres_in_the_crystal_μB": {"Cu": 0.67}}, "ground_state": {"method": "r²SCAN+rVV10", "program": "dft", "energy_above_hull_meV_per_atom": 154, "magnetic_order": "ferromagnetic", "kind_of_order_is_decided_in_this_method": false}, "notes_on_the_results": {"notes": ["The remaining notes are on the crystal's structure and ground state.", "The magnetic order is undecided, since the lowest states are too close to rank with confidence.", "The gap depends on the order: in r²SCAN+rVV10 and on the same k-points, another state, with opposed spins and no net moment, has a gap that is 0.06 eV wider."]}, "run_times": {"this_property": ["The learned potential PET-OMat, first guess at the structure, which DFT may not use (63 atoms): 42 s on 4 vCPUs (AMD EPYC).", "The learned potential PET-OMat, screening and relaxations of candidate slabs, 5 runs: from 8 s (at most 96 atoms) to 22 min (at most 200 atoms, 14 faces) on 16 vCPUs, summing to 35 min.", "r²SCAN+rVV10 relaxation in a fixed cell, 6 runs (spin-polarised, cell with vacuum): from 62 s (63 atoms, 9 k-points, 12 steps) to 6.0 min (189 atoms, 6 k-points, 9 steps) on 16 vCPUs, summing to 21 min.", "r²SCAN+rVV10 single point, 12 runs (spin-polarised): from 19 s (63 atoms, 4 k-points, cell with vacuum) to 4.4 min (189 atoms, 8 k-points, cell with vacuum) on 16 vCPUs, summing to 18 min.", "r²SCAN+rVV10 single point with band energies, 4 runs (spin-polarised): from 35 s (63 atoms, 18 k-points, bands at 1 k-point) to 7.6 min (189 atoms, 8 k-points, bands at 17 k-points, cell with vacuum) on 16 vCPUs (Intel Xeon), summing to 16 min.", "HSE06 single point with band energies (63 atoms, 18 k-points, bands at 6 k-points, spin-polarised): 84 s on 32 vCPUs (AMD EPYC).", "HSE06 single point, 3 runs (spin-polarised, cell with vacuum): from 1.9 min (63 atoms, 4 k-points) to 4.0 min (126 atoms, 2 k-points) on 16 vCPUs (Intel Xeon), summing to 9.3 min.", "Together these used 27 vCPU-hours.", "These runs were for 3 cuts of its faces together."]}}